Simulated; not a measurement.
{"formula": "Fe2BeP", "space_group": "Fm-3m", "property": "Bader charges", "method": {"name": "r²SCAN, with Bader's analysis of the density", "program": "our DFT code", "known_error": "In our tests on over 100 crystals, our DFT code's and VASP's mean charges of an element differed by 0.01 e in the median, and by about 0.3 e at most, in perchlorates, where our DFT code's match a calculation with all the electrons."}, "notes": ["A Bader charge is not an oxidation state: in a salt it's usually smaller, and in an alloy it also counts how the atoms share the space.", "Our own script averages the atoms' charges, and gives any maximum of the density on a bond between two like atoms of a non-metal or metalloid to those atoms.", "Electrons between the atoms, as in an electride, count as an atom's unless the density has a maximum there.", "The remaining notes are on the crystal's structure and ground state.", "r²SCAN puts the magnetic metals Cr, Fe and Co too low in energy beside many of their compounds, so one that has been made can seem unstable, most of all where that element is among its competing phases."], "values": {"mean_charges_e": {"Fe": -0.43, "Be": 1.6, "P": -0.73}, "mean_basin_volumes_Å3": {"Fe": 11.0, "Be": 1.8, "P": 12.3}}, "structure": {"cell": {"a": 5.244}, "sites": [["Fe", "8c", 0.25, 0.25, 0.25], ["Be", "4a", 0, 0, 0], ["P", "4b", 0.5, 0.5, 0.5]], "relaxed_in": "r²SCAN", "starting_structure": "a calculated one from the Open Quantum Materials Database"}, "ground_state": {"method": "r²SCAN", "program": "our DFT code", "energy_above_hull_meV_per_atom": 118, "magnetic_order": "none"}, "run_times": {"this_property": ["Our DFT code, r²SCAN single point with Bader charges (4 atoms, 18×18×18 k-mesh): 10 s on 4 vCPUs (Intel Xeon)."]}}